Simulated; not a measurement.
{"series": "A molecule breaks one of a surface atom's bonds (the etchant: HF; the proton's relay: HF; the surface: β-Si₃N₄(0001) with 6.0 OH and 6.0 NH per nm²; the site: 1; the atom's end groups: (OH); the atom's bonds to the solid: 3; the kind of bond: one to the solid)", "what_changes": "the bond", "about": "These values are gathered from the members' own records, and the series may have further members that aren't given here. A pair of members is compared in the methods that have both. The methods disagree on it if two put it in opposite orders, each by more than any stated margin, and it's otherwise too close to tell if one is within that margin. Signs are counted likewise. A percentage is null where the mean size is within the margin. Agreement between methods doesn't show that they're right.", "quantities": [{"quantity": "the barrier from the lowest earlier minimum on the surface to the saddle, in eV", "methods_and_checks": ["Plane-wave PAW DFT on slabs in VASP 6.6.1, with no zero-point terms. A learned potential proposed the structures, r²SCAN+rVV10 converged them, and any other method is a single point on those. Where 17 saddles from the same search were set against experiments, mostly for small molecules on silicon and metals, r²SCAN+rVV10's energy from the gas was off by 0.38 eV on average (70% of their mean size), and too low in 16. Against seven measured activation energies of eliminations from silanes, halodisilanes and germanes in the gas, r²SCAN+rVV10 with zero-point terms was off by 0.18 eV on average (8%), and missed our mark on the changes between like reactions (0.28 eV off, or about 100% of their mean size). On those molecules ωB97M-V (7%) and CCSD(T) (5%) met our marks. The highest step of one atom's removal didn't predict the measured activation energies of eight whole etches of Si and SiO₂, and missed our mark. Three of those, all by halogens or their atoms, had a stage for which no path to a stable product was found, and the other five were off by 0.8 eV on average (about 80%). These checks, and any counts of repeated searches, are from calculations in our DFT code, another code. The quickest 26 of 28 steps that were searched afresh in both codes had the same sort of outcome, though in one a search found only a part of the path. Their r²SCAN+rVV10 barriers and other energies differed by a mean 0.018 eV (under 2%), and by at most 0.05 eV but for two reaction energies (0.13 and 0.28 eV), whose searches probably found different products. The other 2 weren't compared. RPBE has no dispersion term, so can put a state that dispersion binds, as it does a large adsorbed molecule, far too high. The methods' agreement is therefore also counted without it. A value “on a cluster” is a hybrid's on the slab, corrected to the named method on a cluster that is cut from it, and so isn't independent of that hybrid's."], "members": [{"member": "to *N (a back bond)", "note": "Its own record lists a doubt. Its saddle is very loose, or another motion's.", "r²SCAN+rVV10": 1.31, "CCSD(T) on a cluster": 1.34, "HSE06-D3(BJ)": 1.37, "rev-vdW-DF2": 1.19, "RPBE": 1.29, "ωB97M-V on a cluster": 1.3}, {"member": "to *NH (a back bond)", "note": "Its own record lists a doubt. The bond may stay as a dative one, so this is an addition across it.", "r²SCAN+rVV10": 0.93, "CCSD(T) on a cluster": 1.04, "HSE06-D3(BJ)": 0.99, "rev-vdW-DF2": 0.87, "RPBE": 1.04, "ωB97M-V on a cluster": 0.97}], "agreement": {"margin": 0.03, "all methods but CCSD(T) on a cluster and RPBE and ωB97M-V on a cluster": {"on_each_member's_sign": {"agree": 2, "disagree": 0}, "on_each_pair's_order": {"agree": 1, "disagree": 0}}, "all methods": {"on_each_member's_sign": {"agree": 2, "disagree": 0}, "on_each_pair's_order": {"agree": 1, "disagree": 0}}, "HSE06-D3(BJ) against r²SCAN+rVV10": {"on_each_member's_sign": {"agree": 2, "disagree": 0}, "on_each_pair's_order": {"agree": 1, "disagree": 0}, "mean_difference": 0.06, "mean_absolute_difference_as_percent_of_the_mean_size": 5.4, "mean_absolute_difference_in_changes_between_members_as_percent_of_their_mean_size": 0.0}, "rev-vdW-DF2 against r²SCAN+rVV10": {"on_each_member's_sign": {"agree": 2, "disagree": 0}, "on_each_pair's_order": {"agree": 1, "disagree": 0}, "mean_difference": -0.09, "mean_absolute_difference_as_percent_of_the_mean_size": 8.0, "mean_absolute_difference_in_changes_between_members_as_percent_of_their_mean_size": 15.8}, "CCSD(T) on a cluster against r²SCAN+rVV10": {"on_each_member's_sign": {"agree": 2, "disagree": 0}, "on_each_pair's_order": {"agree": 1, "disagree": 0}, "mean_difference": 0.07, "mean_absolute_difference_as_percent_of_the_mean_size": 6.2, "mean_absolute_difference_in_changes_between_members_as_percent_of_their_mean_size": 21.1}, "RPBE against r²SCAN+rVV10": {"on_each_member's_sign": {"agree": 2, "disagree": 0}, "on_each_pair's_order": {"agree": 1, "disagree": 0}, "mean_difference": 0.045, "mean_absolute_difference_as_percent_of_the_mean_size": 5.8, "mean_absolute_difference_in_changes_between_members_as_percent_of_their_mean_size": 34.2}, "ωB97M-V on a cluster against r²SCAN+rVV10": {"on_each_member's_sign": {"agree": 2, "disagree": 0}, "on_each_pair's_order": {"agree": 1, "disagree": 0}, "mean_difference": 0.015, "mean_absolute_difference_as_percent_of_the_mean_size": 2.2, "mean_absolute_difference_in_changes_between_members_as_percent_of_their_mean_size": 13.2}}}, {"quantity": "the largest rise on the whole way from the reactants to the products, any desorption included, in eV", "methods_and_checks": ["Plane-wave PAW DFT on slabs in VASP 6.6.1, with no zero-point terms. A learned potential proposed the structures, r²SCAN+rVV10 converged them, and any other method is a single point on those. Where 17 saddles from the same search were set against experiments, mostly for small molecules on silicon and metals, r²SCAN+rVV10's energy from the gas was off by 0.38 eV on average (70% of their mean size), and too low in 16. Against seven measured activation energies of eliminations from silanes, halodisilanes and germanes in the gas, r²SCAN+rVV10 with zero-point terms was off by 0.18 eV on average (8%), and missed our mark on the changes between like reactions (0.28 eV off, or about 100% of their mean size). On those molecules ωB97M-V (7%) and CCSD(T) (5%) met our marks. The highest step of one atom's removal didn't predict the measured activation energies of eight whole etches of Si and SiO₂, and missed our mark. Three of those, all by halogens or their atoms, had a stage for which no path to a stable product was found, and the other five were off by 0.8 eV on average (about 80%). These checks, and any counts of repeated searches, are from calculations in our DFT code, another code. The quickest 26 of 28 steps that were searched afresh in both codes had the same sort of outcome, though in one a search found only a part of the path. Their r²SCAN+rVV10 barriers and other energies differed by a mean 0.018 eV (under 2%), and by at most 0.05 eV but for two reaction energies (0.13 and 0.28 eV), whose searches probably found different products. The other 2 weren't compared. RPBE has no dispersion term, so can put a state that dispersion binds, as it does a large adsorbed molecule, far too high. The methods' agreement is therefore also counted without it. A value “on a cluster” is a hybrid's on the slab, corrected to the named method on a cluster that is cut from it, and so isn't independent of that hybrid's."], "members": [{"member": "to *N (a back bond)", "note": "Its own record lists a doubt. Its saddle is very loose, or another motion's.", "r²SCAN+rVV10": 1.31, "CCSD(T) on a cluster": 1.34, "HSE06-D3(BJ)": 1.37, "rev-vdW-DF2": 1.19, "RPBE": 1.29, "ωB97M-V on a cluster": 1.3}, {"member": "to *NH (a back bond)", "note": "Its own record lists a doubt. The bond may stay as a dative one, so this is an addition across it. It includes the relay's own desorption.", "r²SCAN+rVV10": 1.63, "CCSD(T) on a cluster": 1.52, "HSE06-D3(BJ)": 1.58, "rev-vdW-DF2": 1.53, "RPBE": 1.4, "ωB97M-V on a cluster": 1.54}], "agreement": {"margin": 0.03, "all methods but CCSD(T) on a cluster and RPBE and ωB97M-V on a cluster": {"on_each_member's_sign": {"agree": 2, "disagree": 0}, "on_each_pair's_order": {"agree": 1, "disagree": 0}}, "all methods": {"on_each_member's_sign": {"agree": 2, "disagree": 0}, "on_each_pair's_order": {"agree": 1, "disagree": 0}}, "HSE06-D3(BJ) against r²SCAN+rVV10": {"on_each_member's_sign": {"agree": 2, "disagree": 0}, "on_each_pair's_order": {"agree": 1, "disagree": 0}, "mean_difference": 0.005, "mean_absolute_difference_as_percent_of_the_mean_size": 3.7, "mean_absolute_difference_in_changes_between_members_as_percent_of_their_mean_size": 34.4}, "rev-vdW-DF2 against r²SCAN+rVV10": {"on_each_member's_sign": {"agree": 2, "disagree": 0}, "on_each_pair's_order": {"agree": 1, "disagree": 0}, "mean_difference": -0.11, "mean_absolute_difference_as_percent_of_the_mean_size": 7.5, "mean_absolute_difference_in_changes_between_members_as_percent_of_their_mean_size": 6.3}, "CCSD(T) on a cluster against r²SCAN+rVV10": {"on_each_member's_sign": {"agree": 2, "disagree": 0}, "on_each_pair's_order": {"agree": 1, "disagree": 0}, "mean_difference": -0.04, "mean_absolute_difference_as_percent_of_the_mean_size": 4.8, "mean_absolute_difference_in_changes_between_members_as_percent_of_their_mean_size": 43.7}, "RPBE against r²SCAN+rVV10": {"on_each_member's_sign": {"agree": 2, "disagree": 0}, "on_each_pair's_order": {"agree": 1, "disagree": 0}, "mean_difference": -0.125, "mean_absolute_difference_as_percent_of_the_mean_size": 8.5, "mean_absolute_difference_in_changes_between_members_as_percent_of_their_mean_size": 65.6}, "ωB97M-V on a cluster against r²SCAN+rVV10": {"on_each_member's_sign": {"agree": 2, "disagree": 0}, "on_each_pair's_order": {"agree": 1, "disagree": 0}, "mean_difference": -0.05, "mean_absolute_difference_as_percent_of_the_mean_size": 3.4, "mean_absolute_difference_in_changes_between_members_as_percent_of_their_mean_size": 25.0}}}, {"quantity": "the saddle's energy from the gas, in eV", "methods_and_checks": ["Plane-wave PAW DFT on slabs in VASP 6.6.1, with no zero-point terms. A learned potential proposed the structures, r²SCAN+rVV10 converged them, and any other method is a single point on those. Where 17 saddles from the same search were set against experiments, mostly for small molecules on silicon and metals, r²SCAN+rVV10's energy from the gas was off by 0.38 eV on average (70% of their mean size), and too low in 16. Against seven measured activation energies of eliminations from silanes, halodisilanes and germanes in the gas, r²SCAN+rVV10 with zero-point terms was off by 0.18 eV on average (8%), and missed our mark on the changes between like reactions (0.28 eV off, or about 100% of their mean size). On those molecules ωB97M-V (7%) and CCSD(T) (5%) met our marks. The highest step of one atom's removal didn't predict the measured activation energies of eight whole etches of Si and SiO₂, and missed our mark. Three of those, all by halogens or their atoms, had a stage for which no path to a stable product was found, and the other five were off by 0.8 eV on average (about 80%). These checks, and any counts of repeated searches, are from calculations in our DFT code, another code. The quickest 26 of 28 steps that were searched afresh in both codes had the same sort of outcome, though in one a search found only a part of the path. Their r²SCAN+rVV10 barriers and other energies differed by a mean 0.018 eV (under 2%), and by at most 0.05 eV but for two reaction energies (0.13 and 0.28 eV), whose searches probably found different products. The other 2 weren't compared. RPBE has no dispersion term, so can put a state that dispersion binds, as it does a large adsorbed molecule, far too high. The methods' agreement is therefore also counted without it. A value “on a cluster” is a hybrid's on the slab, corrected to the named method on a cluster that is cut from it, and so isn't independent of that hybrid's."], "members": [{"member": "to *N (a back bond)", "note": "Its own record lists a doubt. Its saddle is very loose, or another motion's.", "r²SCAN+rVV10": 0.03, "CCSD(T) on a cluster": 0.37, "HSE06-D3(BJ)": 0.28, "rev-vdW-DF2": 0.08, "RPBE": 0.82, "ωB97M-V on a cluster": 0.23}, {"member": "to *NH (a back bond)", "note": "Its own record lists a doubt. The bond may stay as a dative one, so this is an addition across it.", "r²SCAN+rVV10": -0.35, "CCSD(T) on a cluster": 0.04, "HSE06-D3(BJ)": -0.09, "rev-vdW-DF2": -0.24, "RPBE": 0.56, "ωB97M-V on a cluster": -0.11}], "agreement": {"margin": 0.03, "all methods but CCSD(T) on a cluster and RPBE and ωB97M-V on a cluster": {"on_each_member's_sign": {"agree": 1, "disagree": 0, "too_close_to_tell": 1}, "on_each_pair's_order": {"agree": 1, "disagree": 0}}, "all methods": {"on_each_member's_sign": {"agree": 0, "disagree": 1, "too_close_to_tell": 1}, "on_each_pair's_order": {"agree": 1, "disagree": 0}}, "HSE06-D3(BJ) against r²SCAN+rVV10": {"on_each_member's_sign": {"agree": 1, "disagree": 0, "too_close_to_tell": 1}, "on_each_pair's_order": {"agree": 1, "disagree": 0}, "mean_difference": 0.255, "mean_absolute_difference_as_percent_of_the_mean_size": 134.2, "mean_absolute_difference_in_changes_between_members_as_percent_of_their_mean_size": 2.6}, "rev-vdW-DF2 against r²SCAN+rVV10": {"on_each_member's_sign": {"agree": 1, "disagree": 0, "too_close_to_tell": 1}, "on_each_pair's_order": {"agree": 1, "disagree": 0}, "mean_difference": 0.08, "mean_absolute_difference_as_percent_of_the_mean_size": 42.1, "mean_absolute_difference_in_changes_between_members_as_percent_of_their_mean_size": 15.8}, "CCSD(T) on a cluster against r²SCAN+rVV10": {"on_each_member's_sign": {"agree": 0, "disagree": 1, "too_close_to_tell": 1}, "on_each_pair's_order": {"agree": 1, "disagree": 0}, "mean_difference": 0.365, "mean_absolute_difference_as_percent_of_the_mean_size": 192.1, "mean_absolute_difference_in_changes_between_members_as_percent_of_their_mean_size": 13.2}, "RPBE against r²SCAN+rVV10": {"on_each_member's_sign": {"agree": 0, "disagree": 1, "too_close_to_tell": 1}, "on_each_pair's_order": {"agree": 1, "disagree": 0}, "mean_difference": 0.85, "mean_absolute_difference_as_percent_of_the_mean_size": 447.4, "mean_absolute_difference_in_changes_between_members_as_percent_of_their_mean_size": 31.6}, "ωB97M-V on a cluster against r²SCAN+rVV10": {"on_each_member's_sign": {"agree": 1, "disagree": 0, "too_close_to_tell": 1}, "on_each_pair's_order": {"agree": 1, "disagree": 0}, "mean_difference": 0.22, "mean_absolute_difference_as_percent_of_the_mean_size": 115.8, "mean_absolute_difference_in_changes_between_members_as_percent_of_their_mean_size": 10.5}}}, {"quantity": "the adsorption energy, in eV", "methods_and_checks": ["Plane-wave PAW DFT on slabs in VASP 6.6.1, with no zero-point terms. A learned potential proposed the structures, r²SCAN+rVV10 converged them, and any other method is a single point on those. Where 17 saddles from the same search were set against experiments, mostly for small molecules on silicon and metals, r²SCAN+rVV10's energy from the gas was off by 0.38 eV on average (70% of their mean size), and too low in 16. Against seven measured activation energies of eliminations from silanes, halodisilanes and germanes in the gas, r²SCAN+rVV10 with zero-point terms was off by 0.18 eV on average (8%), and missed our mark on the changes between like reactions (0.28 eV off, or about 100% of their mean size). On those molecules ωB97M-V (7%) and CCSD(T) (5%) met our marks. The highest step of one atom's removal didn't predict the measured activation energies of eight whole etches of Si and SiO₂, and missed our mark. Three of those, all by halogens or their atoms, had a stage for which no path to a stable product was found, and the other five were off by 0.8 eV on average (about 80%). These checks, and any counts of repeated searches, are from calculations in our DFT code, another code. The quickest 26 of 28 steps that were searched afresh in both codes had the same sort of outcome, though in one a search found only a part of the path. Their r²SCAN+rVV10 barriers and other energies differed by a mean 0.018 eV (under 2%), and by at most 0.05 eV but for two reaction energies (0.13 and 0.28 eV), whose searches probably found different products. The other 2 weren't compared. RPBE has no dispersion term, so can put a state that dispersion binds, as it does a large adsorbed molecule, far too high. The methods' agreement is therefore also counted without it. A value “on a cluster” is a hybrid's on the slab, corrected to the named method on a cluster that is cut from it, and so isn't independent of that hybrid's."], "members": [{"member": "to *N (a back bond)", "note": "Its own record lists a doubt.", "r²SCAN+rVV10": -1.28, "CCSD(T) on a cluster": -0.98, "HSE06-D3(BJ)": -1.09, "rev-vdW-DF2": -1.1, "RPBE": -0.48, "ωB97M-V on a cluster": -1.07}, {"member": "to *NH (a back bond)", "note": "Its own record lists a doubt. The bond may stay as a dative one, so this is an addition across it.", "r²SCAN+rVV10": -1.28, "CCSD(T) on a cluster": -1.0, "HSE06-D3(BJ)": -1.09, "rev-vdW-DF2": -1.11, "RPBE": -0.48, "ωB97M-V on a cluster": -1.08}], "agreement": {"margin": 0.03, "all methods but CCSD(T) on a cluster and RPBE and ωB97M-V on a cluster": {"on_each_member's_sign": {"agree": 2, "disagree": 0}, "on_each_pair's_order": {"agree": 0, "disagree": 0, "too_close_to_tell": 1}}, "all methods": {"on_each_member's_sign": {"agree": 2, "disagree": 0}, "on_each_pair's_order": {"agree": 0, "disagree": 0, "too_close_to_tell": 1}}, "HSE06-D3(BJ) against r²SCAN+rVV10": {"on_each_member's_sign": {"agree": 2, "disagree": 0}, "on_each_pair's_order": {"agree": 0, "disagree": 0, "too_close_to_tell": 1}, "mean_difference": 0.19, "mean_absolute_difference_as_percent_of_the_mean_size": 14.8, "mean_absolute_difference_in_changes_between_members_as_percent_of_their_mean_size": null}, "rev-vdW-DF2 against r²SCAN+rVV10": {"on_each_member's_sign": {"agree": 2, "disagree": 0}, "on_each_pair's_order": {"agree": 0, "disagree": 0, "too_close_to_tell": 1}, "mean_difference": 0.175, "mean_absolute_difference_as_percent_of_the_mean_size": 13.7, "mean_absolute_difference_in_changes_between_members_as_percent_of_their_mean_size": null}, "CCSD(T) on a cluster against r²SCAN+rVV10": {"on_each_member's_sign": {"agree": 2, "disagree": 0}, "on_each_pair's_order": {"agree": 0, "disagree": 0, "too_close_to_tell": 1}, "mean_difference": 0.29, "mean_absolute_difference_as_percent_of_the_mean_size": 22.7, "mean_absolute_difference_in_changes_between_members_as_percent_of_their_mean_size": null}, "RPBE against r²SCAN+rVV10": {"on_each_member's_sign": {"agree": 2, "disagree": 0}, "on_each_pair's_order": {"agree": 0, "disagree": 0, "too_close_to_tell": 1}, "mean_difference": 0.8, "mean_absolute_difference_as_percent_of_the_mean_size": 62.5, "mean_absolute_difference_in_changes_between_members_as_percent_of_their_mean_size": null}, "ωB97M-V on a cluster against r²SCAN+rVV10": {"on_each_member's_sign": {"agree": 2, "disagree": 0}, "on_each_pair's_order": {"agree": 0, "disagree": 0, "too_close_to_tell": 1}, "mean_difference": 0.205, "mean_absolute_difference_as_percent_of_the_mean_size": 16.0, "mean_absolute_difference_in_changes_between_members_as_percent_of_their_mean_size": null}}}, {"quantity": "the reaction energy, in eV", "methods_and_checks": ["Plane-wave PAW DFT on slabs in VASP 6.6.1, with no zero-point terms. A learned potential proposed the structures, r²SCAN+rVV10 converged them, and any other method is a single point on those. Where 17 saddles from the same search were set against experiments, mostly for small molecules on silicon and metals, r²SCAN+rVV10's energy from the gas was off by 0.38 eV on average (70% of their mean size), and too low in 16. Against seven measured activation energies of eliminations from silanes, halodisilanes and germanes in the gas, r²SCAN+rVV10 with zero-point terms was off by 0.18 eV on average (8%), and missed our mark on the changes between like reactions (0.28 eV off, or about 100% of their mean size). On those molecules ωB97M-V (7%) and CCSD(T) (5%) met our marks. The highest step of one atom's removal didn't predict the measured activation energies of eight whole etches of Si and SiO₂, and missed our mark. Three of those, all by halogens or their atoms, had a stage for which no path to a stable product was found, and the other five were off by 0.8 eV on average (about 80%). These checks, and any counts of repeated searches, are from calculations in our DFT code, another code. The quickest 26 of 28 steps that were searched afresh in both codes had the same sort of outcome, though in one a search found only a part of the path. Their r²SCAN+rVV10 barriers and other energies differed by a mean 0.018 eV (under 2%), and by at most 0.05 eV but for two reaction energies (0.13 and 0.28 eV), whose searches probably found different products. The other 2 weren't compared. RPBE has no dispersion term, so can put a state that dispersion binds, as it does a large adsorbed molecule, far too high. The methods' agreement is therefore also counted without it. A value “on a cluster” is a hybrid's on the slab, corrected to the named method on a cluster that is cut from it, and so isn't independent of that hybrid's."], "members": [{"member": "to *N (a back bond)", "note": "Its own record lists a doubt. It's to the lowest product found, which is at another bond or site than the path. The path's own is -0.15 eV in r²SCAN+rVV10.", "r²SCAN+rVV10": -0.37, "HSE06-D3(BJ)": -0.17, "rev-vdW-DF2": -0.22, "RPBE": 0.05}, {"member": "to *NH (a back bond)", "note": "Its own record lists a doubt. The bond may stay as a dative one, so this is an addition across it. It's to the lowest product found. The path's own is +0.35 eV in r²SCAN+rVV10. ", "r²SCAN+rVV10": 0.21, "HSE06-D3(BJ)": 0.41, "rev-vdW-DF2": 0.3, "RPBE": 0.84}], "agreement": {"margin": 0.03, "all methods but RPBE": {"on_each_member's_sign": {"agree": 2, "disagree": 0}, "on_each_pair's_order": {"agree": 1, "disagree": 0}}, "all methods": {"on_each_member's_sign": {"agree": 1, "disagree": 1}, "on_each_pair's_order": {"agree": 1, "disagree": 0}}, "HSE06-D3(BJ) against r²SCAN+rVV10": {"on_each_member's_sign": {"agree": 2, "disagree": 0}, "on_each_pair's_order": {"agree": 1, "disagree": 0}, "mean_difference": 0.2, "mean_absolute_difference_as_percent_of_the_mean_size": 69.0, "mean_absolute_difference_in_changes_between_members_as_percent_of_their_mean_size": 0.0}, "rev-vdW-DF2 against r²SCAN+rVV10": {"on_each_member's_sign": {"agree": 2, "disagree": 0}, "on_each_pair's_order": {"agree": 1, "disagree": 0}, "mean_difference": 0.12, "mean_absolute_difference_as_percent_of_the_mean_size": 41.4, "mean_absolute_difference_in_changes_between_members_as_percent_of_their_mean_size": 10.3}, "RPBE against r²SCAN+rVV10": {"on_each_member's_sign": {"agree": 1, "disagree": 1}, "on_each_pair's_order": {"agree": 1, "disagree": 0}, "mean_difference": 0.525, "mean_absolute_difference_as_percent_of_the_mean_size": 181.0, "mean_absolute_difference_in_changes_between_members_as_percent_of_their_mean_size": 36.2}}}]}